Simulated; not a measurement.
{"formula": "C44H28LiN4", "space_group": "P-1", "property": "Bader charges", "method": {"name": "r²SCAN+rVV10, with Bader's analysis of the density", "program": "our DFT code", "known_error": "In our tests on over 100 crystals, our DFT code's and VASP's mean charges of an element differed by 0.01 e in the median, and by about 0.3 e at most, in perchlorates, where our DFT code's match a calculation with all the electrons."}, "notes": ["Sites are numbered by element in the order of the structure's list, and are given only where an element's atoms differ by 0.05 e or more.", "A Bader charge is not an oxidation state: in a salt it's usually smaller, and in an alloy it also counts how the atoms share the space.", "Our own script averages the atoms' charges, and gives any maximum of the density on a bond between two like atoms of a non-metal or metalloid to those atoms.", "The remaining notes are on the crystal's structure and ground state.", "r²SCAN+rVV10 can choose the wrong magnetic order, or give one to a crystal that really has none."], "caution": "The crystal's structure or ground state is in some doubt; see the notes after the results.", "structure": {"cell": {"a": 6.365, "b": 10.177, "c": 11.978, "alpha": 93.4, "beta": 100.02, "gamma": 101.08}, "sites": [["Li", "1a", 0, 0, 0], ["C", "2i", 0.0326, 0.9153, 0.7536], ["C", "2i", 0.0072, 0.5866, 0.1934], ["C", "2i", 0.0298, 0.7256, 0.2057], ["C", "2i", 0.1202, 0.3209, 0.4288], ["C", "2i", 0.1529, 0.9555, 0.6652], ["C", "2i", 0.1576, 0.5298, 0.1459], ["C", "2i", 0.174, 0.173, 0.267], ["C", "2i", 0.1909, 0.3892, 0.5367], ["C", "2i", 0.2015, 0.8079, 0.1702], ["C", "2i", 0.2507, 0.2447, 0.3822], ["C", "2i", 0.3196, 0.0635, 0.8358], ["C", "2i", 0.3136, 0.1968, 0.1872], ["C", "2i", 0.3328, 0.0478, 0.7167], ["C", "2i", 0.3292, 0.612, 0.1105], ["C", "2i", 0.3531, 0.7523, 0.1217], ["C", "2i", 0.3937, 0.3836, 0.5996], ["C", "2i", 0.3963, 0.7168, 0.8877], ["C", "2i", 0.4409, 0.191, 0.0304], ["C", "2i", 0.4535, 0.2384, 0.4471], ["C", "2i", 0.4634, 0.1616, 0.9167], ["C", "2i", 0.4768, 0.7116, 0.7902], ["C", "2i", 0.4752, 0.6918, 0.4457], ["N", "2i", 0.1368, 0.9819, 0.8561], ["N", "2i", 0.268, 0.1387, 0.078], ["H", "2i", 0.0371, 0.6739, 0.6209], ["H", "2i", 0.0861, 0.2298, 0.7566], ["H", "2i", 0.1277, 0.477, 0.7792], ["H", "2i", 0.1036, 0.9222, 0.5756], ["H", "2i", 0.0867, 0.4468, 0.5716], ["H", "2i", 0.1432, 0.4215, 0.1367], ["H", "2i", 0.2185, 0.9161, 0.1787], ["H", "2i", 0.2405, 0.6657, 0.9025], ["H", "2i", 0.3176, 0.697, 0.3963], ["H", "2i", 0.4018, 0.6521, 0.7108], ["H", "2i", 0.4562, 0.1031, 0.6765], ["H", "2i", 0.4507, 0.4369, 0.6837], ["H", "2i", 0.4485, 0.5678, 0.0753], ["H", "2i", 0.4465, 0.8229, 0.5871]], "relaxed_in": "r²SCAN+rVV10", "starting_structure": "a measured one from the Crystallography Open Database"}, "values": {"mean_charges_e": {"Li": 0.9, "C": 0.06, "N": -1.26, "H": 0.06}, "charges_of_unlike_sites_e": {"C1": 0.5, "C2": -0.05, "C3": -0.04, "C4": -0.04, "C5": -0.08, "C6": -0.04, "C7": -0.02, "C8": -0.04, "C9": -0.04, "C10": -0.02, "C11": 0.5, "C12": 0.49, "C13": -0.08, "C14": -0.04, "C15": -0.02, "C16": -0.03, "C17": -0.07, "C18": 0.51, "C19": -0.05, "C20": 0.0, "C21": -0.08, "C22": -0.04}, "mean_basin_volumes_Å3": {"Li": 3.4, "C": 10.8, "N": 15.2, "H": 6.5}}, "ground_state": {"method": "r²SCAN+rVV10", "program": "our DFT code", "energy_above_hull_meV_per_atom": 206, "magnetic_order": "ferromagnetic", "kind_of_order_is_decided_in_this_method": false}, "notes_on_the_results": {"notes": ["The basins leave out 4% of the cell, where the density is under 0.001 electrons per bohr³.", "The remaining notes are on the crystal's structure and ground state.", "Its volume ends 5% smaller than in the measured structure from which it began. The calculation leaves out thermal and zero-point expansion.", "The magnetic order is undecided, since no order with opposed spins was tried.", "Where a spin is spread over several atoms, as here, the gap in r²SCAN+rVV10 was typically about half of HSE06's in our tests."]}, "run_times": {"this_property": ["Our DFT code, r²SCAN+rVV10 single point with Bader charges (77 atoms, 60 k-points, spin-polarised): 4.3 min on 16 vCPUs (Intel Xeon)."]}}